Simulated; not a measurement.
{"formula": "Sr2ZnO2IBr", "space_group": "I4mm", "property": "relaxed structure and formation energy", "method": {"name": "r²SCAN+rVV10", "program": "dft", "known_error": "On layered crystals in our tests, it missed measured formation enthalpies by 0.08 eV per atom and volumes by 1.9% on average. Its competing phases and elements may have used any of our builds. Put on one zero, their energies agreed within 0.13 meV per atom in nine of ten, but about one magnetic run in fifty ended in another state."}, "notes": ["A learned potential took the relaxation's first steps, and DFT finished it. No distortion of lower symmetry was looked for, except any that an order of spins or orbitals brings, so the crystal may be unstable against one.", "The values with spin–orbit coupling rest on a further run, with no atom moved. All the others leave it out.", "The hull is built from a list of measured and predicted phases of these elements, in the same method. Most of those were relaxed by a learned potential and then loosely by DFT, which in a few left the potential's cell as it was.", "A label such as Sr1 counts that element's sites, in the structure's order.", "Our list of phases has no other structure of this formula, so none was compared.", "The gap of an oxide of Zn, Cd, In or tetravalent Sn in r²SCAN+rVV10 is often half the real one."], "structure": {"cell": {"a": 4.095, "c": 17.899}, "sites": [["Sr", "2a", 0, 0, 0], ["Sr", "2a", 0, 0, 0.18], ["Zn", "2a", 0, 0, 0.5901], ["O", "4b", 0, 0.5, 0.0883], ["I", "2a", 0, 0, 0.4044], ["Br", "2a", 0, 0, 0.7509]], "relaxed_in": "r²SCAN+rVV10", "before_relaxation": {"source": "a calculated one from the Open Quantum Materials Database", "space_group": "I4mm", "cell": {"a": 4.109, "c": 18.674}, "sites": [["Sr", "2a", 0, 0, 0], ["Sr", "2a", 0, 0, 0.175], ["Zn", "2a", 0, 0, 0.5873], ["O", "4b", 0, 0.5, 0.0865], ["I", "2a", 0, 0, 0.4085], ["Br", "2a", 0, 0, 0.7462]]}}, "values": {"formation_energy_eV_per_atom": -2.307, "energy_above_hull_meV_per_atom": 14, "cohesive_energy_eV_per_atom": 4.34, "band_gap_eV": 2.12, "gap_is_direct": false, "least_direct_gap_eV": 3.64, "density_g_per_cm3": 5.31, "volume_Å3_per_atom": 21.44, "magnetic_order": "none", "formation_energy_with_spin_orbit_eV_per_atom": -2.302, "band_gap_with_spin_orbit_eV": 2.12, "least_direct_gap_with_spin_orbit_eV": 3.39, "dimensions_of_bonding": 2, "is_polar": true, "nearest_neighbours_Å": {"Zn–O": 2.05, "Sr–O": 2.59, "Zn–Br": 2.88, "Zn–I": 3.33}, "neighbours": {"Sr1": "4 O at 2.59 Å, 1 Sr at 3.22 Å, 4 Zn at 3.31 Å and 4 I at 3.36 Å [SrO₄I₄ square antiprism]", "Sr2": "4 O at 2.62 Å, 4 Br at 3.16 Å, 1 Sr at 3.22 Å, 4 Zn at 3.31 Å and 1 I at 4.02 Å", "Zn": "4 O at 2.05 Å, 1 Br at 2.88 Å, 8 Sr at 3.31 Å and 1 I at 3.33 Å [ZnO₄BrI octahedron]", "O": "2 Zn at 2.05 Å (178° apart) and 4 Sr (2 at 2.59 and 2 at 2.62 Å)", "I": "1 Zn at 3.33 Å and 5 Sr (4 at 3.36 and 1 at 4.02 Å)", "Br": "1 Zn at 2.88 Å and 4 Sr at 3.16 Å"}, "lowest_mixture_of_other_formulas": [{"formula": "Sr2ZnO2I2", "space_group": "C2/m", "share_of_atoms": 0.5, "formation_energy_eV_per_atom": -2.218, "structure_is_by_analogy": true}, {"formula": "Sr4OBr6", "space_group": "P6_3mc", "share_of_atoms": 0.262, "formation_energy_eV_per_atom": -2.597, "structure_is_from": "the Materials Project"}, {"formula": "SrZnO2", "space_group": "Pnma", "share_of_atoms": 0.191, "formation_energy_eV_per_atom": -2.378, "structure_is_from": "the Materials Project"}, {"formula": "ZnO", "space_group": "P6_3mc", "share_of_atoms": 0.048, "formation_energy_eV_per_atom": -1.665, "structure_is_from": "the Materials Project"}], "energy_above_that_mixture_meV_per_atom": 14}, "notes_on_the_results": {"notes": ["Through its 4 O and 4 I, Sr1 shares faces with 5 Sr and 4 Zn, and corners with 12 Sr. Through its 4 O, 1 I and 4 Br, Sr2 shares faces with 5 Sr and 4 Zn, and corners with 12 Sr and 1 Zn. Through its 4 O, 1 I and 1 Br, Zn shares faces with 8 Sr, and corners with 1 Sr and 4 Zn (Zn–O–Zn 178°).", "The strongest bonds, judged by their lengths, form layers, and the shortest contact between those is I–Br at 3.99 Å.", "The formation energy is relative to fcc Sr (ferromagnetic in r²SCAN+rVV10, unlike the real metal; the moments lower that metal by about 8 meV per Sr atom), hcp Zn, O₂ molecules, solid I₂ and solid Br₂.", "No moments survive from a start with parallel spins.", "The band gap is indirect, from the zone-boundary point k = (0.5, 0.5, 0.5) to Γ. The least direct gap lies at the zone-boundary point k = (0.5, 0.5, 0.5). Here k is in the reciprocal axes of the conventional cell."]}, "run_times": {"relaxation_and_ground_state": ["The learned potential PET-MAD, first guess at the structure, which DFT may not use (7 atoms): 13 s on 4 vCPUs (Intel Xeon).", "r²SCAN+rVV10 single point, 2 runs (7 atoms): 10 s (75 k-points) and 17 s (64 k-points, spin-polarised) on 4 vCPUs (Intel Xeon).", "r²SCAN+rVV10 relaxation, 2 runs (7 atoms): 22 s (243 k-points, 2 steps) and 31 s (64 k-points, 8 steps) on 4 vCPUs (Intel Xeon).", "r²SCAN+rVV10 single point with band energies, 2 runs (7 atoms, 64 k-points): 12 s (bands at 6 k-points) and 20 s (bands at 55 k-points) on 4 vCPUs (Intel Xeon).", "r²SCAN+rVV10+SOC single point with band energies (7 atoms, 75 k-points, bands at 10 k-points): 30 s on 4 vCPUs (Intel Xeon).", "Together these used 10 vCPU-minutes."]}}